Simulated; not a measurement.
{"fragment": "SiH3SiH2SiH2", "formula": "Si3H7", "covered_by": "PF3*, 5 in the cell, or 4.0 a nm²", "face": "tetragonal MoSi₂(112)", "about": "Part of a network of reactions for the thermal atomic layer deposition of MoSi2 on itself. The slab was cut from the crystal at rev-vdW-DF2's lattice (a = 3.215, c = 7.867 Å), and is 8.3 Å thick, with its lowest 57% of atoms held and Si outermost. In rev-vdW-DF2 it had the lowest surface energy of 19 endings of 9 low-index faces that aren't polar, each in its smallest cell, at chemical potentials midway between those of the film's equilibria with its two neighbouring solids. In rev-vdW-DF2's tests of this slab with Cl, CO and an adatom, a finer k-mesh than the energies' moved an energy of adsorption by up to 0.02 eV (1.8%), a wider cell (where the site was the same) by 0.03 eV (2.3%), and more held layers by 0.09 eV (7.4%), where the percentages are of those energies' mean size. Its outer atoms shift off their symmetric places, in patterns that lie within 0.02 eV a cell of one another. The film is taken to be this form of the crystal, though it may grow in another, or be amorphous.", "method": "Plane-wave PAW DFT in our DFT code. rev-vdW-DF2 made the structures and vibrations, from starts that learned potentials proposed, and r²SCAN+rVV10, optB88-vdW and RPBE are single points on those structures. optB88-vdW is close kin to rev-vdW-DF2, so their agreement shows little. RPBE has no dispersion, so it binds large fragments too weakly, to the slab and to each other. A star marks what is adsorbed. Energies are electronic, with no zero-point energy unless they say so. PET-MAD ran with D3 dispersion. The slab is Mo24Si60, with its lowest 48 atoms held, in a cell of 1.24 nm² by 30 Å, with a dipole correction. Its k-mesh is 2×2 shifted for structures and 3×3 for energies, which are extrapolated from a Gaussian smearing of 0.2 eV. Each energy had a search for lower electronic states. rev-vdW-DF2's also tested for a magnet, and the other methods have spin only where it found one. In a bond or a structure the slab's atoms are marked (s) and the layer's (l), and z is from the slab's highest atom under the layer alone. Atoms count as bonded within 1.22 times the sum of their covalent radii plus 0.1 Å, and hollows of different stacking aren't told apart. Wavenumbers are with the slab held still, so by the reduced mass the stretch of a bond to one of its atoms is too low, by up to about half where that atom is much the lighter. The layer is held still too, so the stretch of a heavy atom's bond to one of its light atoms can be several times too low. The layer's copies are spectators, and whatever the equation names is added to them. Every structure has that same count, which stay whole on the slab but are arranged anew, and its energy is taken against the layer alone, as its own search arranged it, which needn't be the lowest way. What is added can squeeze the spectators into the rest of a small cell, which can cost more than on a wide face at this coverage. Only a metal atom that is added, bare or in a complex, may bond to spectators, and not if one of its ligands is their like. Any other bond to one counts as another species, and so as another step. Whether such a layer would form, or last at a process's temperature, isn't tested here.", "the_layer_alone_in_rev-vdW-DF2": {"copies_by_their_bonds": {"P to 1 Si": 3, "P to 1 Mo and 1 Si": 2}}, "known_errors": ["Against 9 binding energies of H, O and small molecules on Ru, Rh and Ir, derived from measurements, the mean absolute error was 0.33 eV (29% of the mean size) in rev-vdW-DF2, 0.49 (43%) in r²SCAN+rVV10, 0.33 (29%) in optB88-vdW and 0.29 (25%) in RPBE. In rev-vdW-DF2, all of them were too strong. RPBE's error is mostly that of NH₃ and two alkanes, which it binds too weakly or not at all. In rev-vdW-DF2, 7 differences between them of over 0.2 eV (0.61 on average) were 25% off, and 100% had the right sign. So rev-vdW-DF2 missed our pass mark (0.2 eV and 25%, with differences under 50% off and 85% right in sign). Trends between faces are barely tested. No measured case had a halogen, a precursor or a large ligand, or was on Mo or a compound.", "That check is of clean faces. Among spectators only two values were checked, water's binding among O on Ru and CO's barrier to burning among O on Rh (with 0.44 of a layer, against the measured 0.5), and the mean absolute error was 0.18 eV (20% of the mean size) in rev-vdW-DF2, 0.33 (37%) in r²SCAN+rVV10, 0.18 (21%) in optB88-vdW and 0.27 (30%) in RPBE. These are too few for a pass.", "A lower arrangement may exist. A fragment that is no step's reactant has seldom had such a start.", "Of 161 random states and tops on covered faces, a search twice as long from another seed found one lower by over 0.1 eV for 29 (18%), by 1.12 eV at most, and only a higher one for 25. It found one for 1 of the 2 that had none.", "In 14 random cases with no spin in the narrower cells, VASP's r²SCAN+rVV10 gave the saddles' heights over their two ends within 0.008 eV of this program's on average (1.0% of their mean size), and 0.04 eV at worst."], "search": "The learned potential PET-MAD relaxed 68 starts, and then 32 changes to the lowest. Some were set aside, as a spectator rose out of contact with the slab (26 starts); a spectator broke up (6 starts); two spectators came within bonding distance (5 starts). Another learned potential relaxed the lowest again. DFT relaxed 4 of the proposed structures.", "reaction": "3 SiH4(g) → SiH3SiH2SiH2* + 2.5 H2(g)", "its_energy_eV": {"covered": {"rev-vdW-DF2": -0.92, "r²SCAN+rVV10": -1.04, "optB88-vdW": -0.98, "RPBE": 0.01, "range": "1.05 eV, 142% of their mean size (0.12 eV without RPBE)", "signs": "too near zero to tell"}, "clean": {"rev-vdW-DF2": -1.02, "r²SCAN+rVV10": -1.05, "optB88-vdW": -1.06, "RPBE": -0.19}}, "rise_from_the_clean_face_eV": {"rev-vdW-DF2": 0.11, "r²SCAN+rVV10": 0.01, "optB88-vdW": 0.08, "RPBE": 0.2, "range": "0.19 eV, of values near zero (0.10 eV without RPBE)", "signs": "too near zero to tell"}, "in_rev-vdW-DF2": {"bonded": "Si to 1 Si", "bonded_on_the_clean_face": "Si to 1 Si", "bonds_to_the_slab_Å": {"Si1–Si(s)": [2.38]}, "own_bonds_Å": {"Si1–H2": 1.5, "Si1–H3": 1.49, "Si1–Si4": 2.34, "Si4–H5": 1.5, "Si4–H6": 1.49, "Si4–Si7": 2.35, "Si7–H8": 1.49, "Si7–H9": 1.49, "Si7–H10": 1.49}, "bader_charge_e": 0.14, "bader_charges_e": {"Si1": 1.32, "Si4": 1.29, "Si7": 1.96}, "work_function_eV": {"the_layer_alone": 4.79, "with_it": 4.67}, "wavenumbers_cm-1": "47 50 87 90 95 103 131 267 335 379 400 441 481 498 635 641 703 731 850 886 897 918 920 2135 2142 2148 2156 2158 2164 2190", "to_the_nearest_spectators_Å": ["H6–F(l) 2.55", "Si4–F(l) 3.29", "Si1–F(l) 3.32"], "structure_Å": "Si1 0.00 0.00 2.35; H2 -0.75 -1.29 2.33; H3 1.28 -0.24 3.09; Si4 -1.18 1.52 3.68; H5 -0.34 2.74 3.89; H6 -2.47 1.93 3.07; Si7 -1.54 0.47 5.75; H8 -2.34 -0.78 5.55; H9 -2.28 1.36 6.69; H10 -0.23 0.10 6.36; Si(s) 0.39 0.47 0.05; F(l) -4.32 3.30 1.97; F(l) -1.47 4.34 2.02; F(l) 3.23 -0.49 1.77"}, "doubts": ["Some of these results are doubtful; see the notes after them."], "notes_on_the_results": {"doubts": ["SiH3SiH2SiH2*, with the layer, moves an atom of the slab by about 1.3 Å, so it doesn't simply lie on the face as that was cut.", "In rev-vdW-DF2 2 of 4 starts of SiH3SiH2SiH2* didn't stay as they were. The lowest of those bonded to a spectator, or changed or pushed off one, 0.32 eV above the given state."]}, "run_times": ["a search for a fragment's layers with the learned potential PET-MAD (112 atoms): 2,084 s on 16 vCPUs (AMD EPYC).", "anneals by molecular dynamics, and relaxations with a learned potential, and not DFT (104 atoms): 115 s on one shared H100.", "relaxations with a learned potential, and not DFT, 2 runs (104 to 114 atoms): 2 s each on one shared H100.", "rev-vdW-DF2 relaxation of a slab in our DFT code, 9 runs (104 to 114 atoms): 111 to 1,037 s each on 16 vCPUs (AMD EPYC, Intel Xeon).", "rev-vdW-DF2 single point on a slab in our DFT code, with a search for lower electronic states, 6 runs (104 to 114 atoms): 39 to 568 s each on 16 vCPUs (AMD EPYC, Intel Xeon).", "a search for a fragment's poses with the learned potential PET-MAD (94 atoms): 526 s on 16 vCPUs (AMD EPYC).", "a search for a fragment's poses among spectators with the learned potential PET-MAD (114 atoms): 789 s on 16 vCPUs (Intel Xeon).", "r²SCAN+rVV10 single point on a slab in our DFT code, with a search for lower electronic states, 3 runs (104 to 114 atoms): 157 to 245 s each on 16 vCPUs (AMD EPYC).", "optB88-vdW single point on a slab in our DFT code, with a search for lower electronic states, 3 runs (104 to 114 atoms): 49 to 71 s each on 16 vCPUs (AMD EPYC, Intel Xeon).", "RPBE single point on a slab in our DFT code, with a search for lower electronic states, 3 runs (104 to 114 atoms): 36 to 144 s each on 16 vCPUs (AMD EPYC, Intel Xeon).", "rev-vdW-DF2 force constants of an adsorbate by finite differences in our DFT code, 2 runs (114 atoms): 549 to 823 s each on 16 vCPUs (Intel Xeon)."]}